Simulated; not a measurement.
{"formula": "K3Pu3TeS8", "space_group": "R-3m", "property": "orbital make-up of the electronic states", "method": {"name": "r²SCAN+rVV10, with Löwdin's projections of the states", "program": "our DFT code", "known_error": "In our tests on 61 crystals, our DFT code and VASP agreed within 0.05 eV on a centre and 1 point on a share nine times in ten, but another choice of orbitals often changes a share by 10 to 60% of itself, and typically moves a centre by 0.1 eV, or by 0.3 for an early metal's d and 0.7 for a metal's p."}, "notes": ["Our DFT code projects the states on free atoms' orbitals, made orthogonal by Löwdin's method, and our own script averages over energy, so counts and shares are approximate.", "A shell's centre is the mean energy of the middle 80% of its filled states, over all its element's atoms, and its marks are the means around their 10% and 90% points. Its count includes its share of the bonds, so a formally empty shell has one too.", "Energies are from the valence-band top, and states are counted down to −12 eV, or −17 for K 3p, Pu 6d, Te 5s, Te 5p and S 3p. A shell may have gaps between its marks, so its centre is a mean and needn't be a level. Weight in a distant band can pull a mark far out, and the centre too.", "In reality the 5f states of Pu are much changed by spin–orbit coupling and by correlation, which are left out, so their figures are only a rough guide.", "The shares of the highest filled and the lowest empty state are means over any states that are degenerate with them. Those within 0.3 eV can differ, since a flatter band nearby can outweigh that state.", "The rest of the states lies in shells that aren't named, such as most elements' outer s, or in no orbital, as between the atoms. Most metals' empty p shells aren't projected on, so their neighbours' counts and shares take in part of that weight.", "The d shell of Pu is wide enough to take in part of the neighbours' states, so its weight in the filled states can be too high.", "These states are calculated without spin–orbit coupling, which would split Te 5p.", "The remaining notes are on the crystal's structure and ground state.", "A partly filled 5f shell has several states in r²SCAN, and a calculation can end in one that is up to 0.1 eV per atom above the lowest, with another gap and another ranking of the magnetic orders.", "r²SCAN puts the filled 5f levels of plutonium too high and the empty ones too low, so the real gap may be much wider than r²SCAN's.", "With spin–orbit coupling a gap in r²SCAN+rVV10 is usually too narrow, so it needn't be nearer the real one than the gap without.", "r²SCAN+rVV10 can choose the wrong magnetic order, or give one to a crystal that really has none."], "caution": "The crystal's structure or ground state is in some doubt; see the notes after the results.", "values": {"filled_shells": {"K 3p": {"electrons_per_atom": 6.0, "centre_eV": -14.18, "lower_mark_eV": -14.3, "upper_mark_eV": -13.9}, "Pu 6d": {"electrons_per_atom": 2.0, "centre_eV": null, "lower_mark_eV": null, "upper_mark_eV": -2.2}, "Pu 5f": {"electrons_per_atom": 5.3, "centre_eV": -0.75, "lower_mark_eV": -2.2, "upper_mark_eV": -0.1}, "Te 5s": {"electrons_per_atom": 1.9, "centre_eV": -11.71, "lower_mark_eV": -15.0, "upper_mark_eV": -2.2}, "Te 5p": {"electrons_per_atom": 2.9, "centre_eV": null, "lower_mark_eV": null, "upper_mark_eV": -4.6}, "S 3p": {"electrons_per_atom": 4.7, "centre_eV": -2.95, "lower_mark_eV": -4.7, "upper_mark_eV": -2.0}}, "shares_within_0.3_eV_of_the_valence_band_top_percent": {"Pu 5f": 95, "S 3p": 3, "Pu 6d": 1, "the rest": 1}, "shares_within_0.3_eV_of_the_conduction_band_bottom_percent": {"Pu 5f": 83, "S 3p": 8, "Pu 6d": 5, "Te 5p": 2, "the rest": 3}, "shares_of_the_highest_filled_state_percent": {"Pu 5f": 96, "S 3p": 3, "the rest": 1}, "shares_of_the_lowest_empty_state_percent": {"Pu 5f": 87, "Pu 6d": 8, "S 3p": 3, "the rest": 2}, "other_spins_edge_below_the_valence_band_top_eV": 1.28, "other_spins_edge_above_the_conduction_band_bottom_eV": 0.15, "top_and_bottom_have_opposite_spins": false}, "structure": {"cell": {"a": 8.156, "c": 21.945}, "sites": [["K", "9d", 0.5, 0, 0.5], ["Pu", "9e", 0.5, 0, 0], ["Te", "3a", 0, 0, 0], ["S", "6c", 0, 0, 0.2646], ["S", "18h", 0.1601, 0.8399, 0.0661]], "relaxed_in": "r²SCAN+rVV10", "starting_structure": "a calculated one from the Alexandria database"}, "ground_state": {"method": "r²SCAN+rVV10", "program": "our DFT code", "energy_above_hull_meV_per_atom": 43, "magnetic_order": "ferromagnetic", "kind_of_order_is_decided_in_this_method": false}, "notes_on_the_results": {"notes": ["Part of Pu 6d lies far down, among the s bands, which pull its lower mark down to −13.1 eV, and can pull its centre too, which comes out at −5.26 eV, so neither is given as a value.", "Part of Te 5p lies far down, among the s bands, which pull its lower mark down to −12.0 eV, and can pull its centre too, which comes out at −5.95 eV, so neither is given as a value.", "The highest energy at which K 3p holds most of the states is −14.04 eV, and the next band begins 0.70 eV above that.", "The remaining notes are on the crystal's structure and ground state.", "The ground state's moments on plutonium are the spins alone, without the orbital moments that spin–orbit coupling brings. The real moments on plutonium, and their order, may be quite different, or they may vanish.", "The magnetic order is undecided, since the lowest states are too close to rank with confidence."]}, "run_times": {"this_property": ["Our DFT code, r²SCAN+rVV10 single point with density of states (15 atoms, 5×5×5 k-mesh, 9×9×9 k-mesh for the density of states, spin-polarised): 2.1 min on 16 vCPUs (Intel Xeon)."]}}